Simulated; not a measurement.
{"formula": "KPaUO6", "space_group": "Imma", "property": "spin–orbit splittings at the band edges", "method": {"name": "r²SCAN with spin–orbit coupling", "program": "dft", "known_error": "In our tests on 11 semiconductors with no atom heavier than tellurium, r²SCAN's split-off energies were typically 5% under the measured ones (in Carrier and Wei, arXiv:cond-mat/0403409), while its gaps are usually too narrow, and its spin splittings have had only one test against measurement (Sakano et al., arXiv:1205.3005)."}, "notes": ["The bands, and so the gap, were made self-consistent with spin–orbit coupling, with no atom moved.", "The crystal has an inversion, which with time reversal keeps every level twofold, so no band's spins are split.", "Coordinates of k are in the reciprocal axes of the conventional cell.", "The remaining notes are on the crystal's structure and ground state.", "Few compounds of Pa have been made, so a missing competing phase is likelier than usual.", "Where empty 5f levels set the gap, that in r²SCAN can be far narrower than a hybrid functional's, and we haven't tested it against measurement.", "With spin–orbit coupling a gap in r²SCAN is usually too narrow, so it needn't be nearer the real one than the gap without."], "values": {"r²SCAN_gap_without_the_coupling_eV": 2.2, "r²SCAN_gap_with_the_coupling_eV": 1.89, "valence_top_at": "zone-boundary point k = (0, 0.5, 0.5)", "conduction_bottom_at": "Γ", "valence_spin_splitting_meV": 0, "valence_spin_splitting_coefficient_α_eV_Å": 0, "conduction_spin_splitting_meV": 0, "conduction_spin_splitting_coefficient_α_eV_Å": 0}, "structure": {"cell": {"a": 7.905, "b": 7.996, "c": 11.337}, "sites": [["K", "4e", 0, 0.25, 0.5702], ["Pa", "4c", 0.25, 0.25, 0.25], ["U", "4a", 0, 0, 0], ["O", "4e", 0, 0.25, 0.323], ["O", "4e", 0, 0.25, 0.9423], ["O", "16j", 0.1872, 0.0572, 0.1205]], "relaxed_in": "r²SCAN", "starting_structure": "a calculated one from the Alexandria database"}, "ground_state": {"method": "r²SCAN", "program": "dft", "energy_above_hull_meV_per_atom": 99, "magnetic_order": "none"}, "notes_on_the_results": {"notes": ["Without the coupling, neither edge is a threefold level that lies clear of the other bands, so no split-off energy is given."]}, "run_times": {"this_property": ["r²SCAN+SOC single point with band energies (18 atoms, 3×3×3 k-mesh, with a search for the band edges over many further k-points): 23 s on 16 vCPUs (Intel Xeon)."]}}